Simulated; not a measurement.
{"formula": "Ba2TiTaO6", "space_group": "Immm", "property": "altermagnetism and spin splitting", "method": {"name": "r²SCAN+U (U = 1.4 eV on Ti)", "program": "dft", "known_error": "Its classing of a given order agreed with a second analysis for all 137 antiferromagnets in our tests, so it is as sure as the calculated order and structure."}, "notes": ["The values leave out spin–orbit coupling.", "The remaining notes are on the crystal's structure and ground state.", "r²SCAN+U can choose the wrong magnetic order, or give one to a crystal that really has none.", "A U can give moments to a compound with one d electron that really has none, as it does the metal SrVO₃, and VO₂, whose ions really pair.", "With a U, an order of the d orbitals can distort a crystal far more than it really does."], "caution": "The crystal's structure or ground state is in some doubt; see the notes after the results.", "structure": {"cell": {"a": 5.701, "b": 5.788, "c": 8.22}, "sites": [["Ba", "4i", 0, 0, 0.2483], ["Ti", "2b", 0, 0.5, 0.5], ["Ta", "2d", 0.5, 0, 0.5], ["O", "4j", 0.5, 0, 0.2569], ["O", "8n", 0.2481, 0.255, 0]], "relaxed_in": "r²SCAN+U (U = 1.4 eV on Ti)", "starting_structure": "a calculated one from the Open Quantum Materials Database"}, "values": {"is_altermagnet": false, "largest_spin_moment_within_a_sphere_μB": 0.67}, "ground_state": {"method": "r²SCAN+U", "program": "dft", "energy_above_hull_meV_per_atom": 0, "magnetic_order": "antiferromagnetic"}, "notes_on_the_results": {"notes": ["In the calculated order, spins are parallel out to 5.70 Å, and opposed in 4/5 of the Ti–Ti pairs at 5.78 Å and in none at 8.12 Å. The real crystal's pattern can be another.", "It isn't an altermagnet, since a translation takes one spin's atoms to the other's, which makes the two spins' bands the same at every k-point. None of the orders that were searched is one.", "The remaining notes are on the crystal's structure and ground state.", "The crystal's relaxation began in space group Fm-3m with 10 atoms in the primitive cell, and didn't keep that symmetry.", "Against the structure on which the magnetic orders were first compared, the lowest one's relaxation strains the crystal by up to 1.1%."]}}